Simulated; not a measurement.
{"property": "capture of carriers at a defect's level", "host": "monoclinic HfO₂", "formula": "HfO2", "space_group": "P2_1/c", "defect": "Sc on a site of Hf next to Sc on a site of Hf", "symbol": "Sc_Hf–Sc_Hf", "level": "(+2/+1)", "series": ["Capture at the levels of Sc_Hf–Sc_Hf in monoclinic HfO₂", "Capture at the (+2/+1) level of Sc_Hf in monoclinic HfO₂, alone and with a neighbouring defect"], "method": "Every value is calculated by DFT, and not measured, in our plane-wave PAW DFT code. Each is under its method's name: the screened hybrid HSE06; DD-r²SCAN, which is r²SCAN with a share of 1/ε∞ = 0.22 of unscreened exact exchange; the middle-range hybrid HISS; or plain r²SCAN, whose gap is too narrow. The cell has 144 sites, on r²SCAN's lattice, with one mean-value k-point and smooth cutoffs centred on 510 eV (HSE06 and HISS) and 540 eV (DD-r²SCAN and r²SCAN). Each charge's start came from a search of many sites, shapes and spins in r²SCAN and HSE06, on an earlier build. HSE06 relaxed those starts. To find two states that a downhill path joins, one charge's structure is then given the other charge and relaxed. Each method relaxed both states at those spins, and followed each along the line through the minima, with closed shells kept unpolarised. Lower electronic states were searched for at both minima's structures, and not at the other points. The points take a looser SCF tolerance than the default, which moved a test's energy by under 0.2 meV. Where the carrier leaves its orbital on the defect, the difference of the two curves is extended as a straight line. Levels have Kumagai and Oba's correction (Phys. Rev. B 89, 195205), and count from that method's own band edges. The ions beyond the cell are added, as a second vibration that a point charge displaces, to the relaxation energies, Huang–Rhys factors, light, barriers and cross-sections. Cross-sections follow Alkauskas, Yan and Van de Walle (Phys. Rev. B 90, 075202), on each method's anharmonic curves. All take HSE06's electron–phonon coupling with the bands within 26 meV of the edge, uncorrected for the cell's charge, and a point charge's Sommerfeld factor at HSE06's harmonic mean mass. That analysis is by our own code. There is no spin–orbit coupling, dispersion term, vibrational entropy or narrowing of the gap by vibrations.", "lab_check": {"result": "This kind missed most of the marks that were set before it was compared with measurements. Only its levels passed. The figures are HSE06's, mostly for Si, Ge and GaN, and no gate oxide or silicon nitride was checked.", "levels": "Passed in HSE06 and DD-r²SCAN, and missed in the other two. 55 of 57 were found, and missed by 0.13 eV on average (10% of the gap), and by up to 0.67. DD-r²SCAN's missed by 0.13, HISS's by 0.18 and r²SCAN's by 0.28. Differences within a host missed by 0.14 eV, which is 90% of their mean size, though those over 0.2 eV had the right sign in 93% of pairs. The only three in oxides (Ga₂O₃ and ZnO) were all about 0.4 eV too shallow (34 to 71% of their depth). HSE06's gaps of GaN and AlN are 8% too narrow, and the other hybrids' 5 to 16% too wide. Oxides' gaps may be further off.", "relaxation_energies": "Missed. 20 were too large by 0.17 eV on average (53% of the measured mean), as an offset and not a factor, and the other hybrids' were larger still. In GaN about 0.07 eV of that comes from how the measured ones are defined. Changes within a host were good to 28%, and those over 0.1 eV had the right sign in 96% of pairs. Ten phonon energies were 37% too low, largely as they leave out the ions beyond the cell.", "light": "Missed. All 16 energies were too low, by 0.45 eV on average (17%; DD-r²SCAN's missed by 12% and HISS's by 11%) and by up to 1.3 in ZnO, though changes over 0.2 eV within a host all had the right sign. Ten widths in GaN were within 11% on average, but their order was unreliable.", "cross_sections": "Missed badly. 30 of 44 got a value. The 16 that release under three times their relaxation energy were off by a median factor of 10, and by up to 10⁵. The other 14 were off by a median factor of about 6,000, and by up to 10¹⁰ or more, nearly all too low, as were all 7 at attractive centres.", "barriers": "Missed. The cross-sections' own had a value for only 11, which missed by 0.02 eV on average, or as much as their size. Of the 16 classical barriers on the curves, 8 were under 0.1 eV, and the rest were 0.12 to 2.3 eV. So a high barrier or a small cross-section here doesn't show that the real capture is slow."}, "known_error": "A random sample, of 69 levels of 25 defects, was repeated in HSE06 in a cell about twice as large, at one k-point. In gaps over 2 eV the levels moved by 0.3% of the gap on average, the relaxation energies by 1.5% of their mean and the barriers by 5% of theirs. In narrower gaps those were 1.3%, 7% and 27%, the last mostly in a few cases. Cross-sections typically moved under twofold, but at worst by over 10⁵ (in Ge). By the later, fuller set of those repeats, about one in nine distances between the minima, and one in seven Huang–Rhys factors, moved by 10% or more. Searching 26 crossings in all coordinates changed their barriers by about 20% of their mean, and lowered 5 by over 0.1 eV. In a small cell, VASP's HSE06 repeated 172 sums of the two relaxation energies to 0.3% of their mean in the wider gaps, and to 0.5% in the narrower. In one more it ended in another electronic state, and was 55% higher. A barrier that rests on an extended curve is rough. Searching 61 defects again, with three times the random moves, found a lower state at 7 of their 183 stable charges (4%).", "definitions": "Q is the mass-weighted distance along the straight line from the higher charge's minimum (x = 0) to the lower's (x = 1). A charge's relaxation energy is its energy at the other's structure above its own minimum. Its phonon energy is from the cell's curvature along Q about that minimum, and its Huang–Rhys factor counts the phonons in its relaxation. A barrier on the curves is the least classical energy at which the two states meet, with the carrier at its band's edge. Tunnelling or a crossing off the line can make a real activation energy far lower, and a repulsive centre's field adds to it. Marcus's is (released − λ)²/4λ, for the mean relaxation energy λ, where the two are within twofold. A capture is inverted if it releases more than the final charge's relaxation energy. Light's energies are vertical ones, between the level and that band's edge. They're given where they lie in the gap and both charges keep the carrier on the defect, and don't show that it glows. A width is at half height, for a Gaussian. It takes one vibration along the line for all those in the cell, and so is narrower than they would give wherever soft and stiff ones both take part. A cross-section is for direct capture by many phonons alone, into one final structure, and is the coefficient over √(3kT/m), with the density-of-states mass. It leaves out capture through excited or hydrogen-like states, other vibrations, Auger capture and light, so a real one can be far larger. The carrier is taken to be in its band, though many oxides trap holes by themselves. A host's atom between the sites, with an empty site beside it, has sometimes just swung aside by about 1 Å, with its bonds whole. A small v is a vacancy.", "notes_with_values_in_HSE06_unless_they_name_another_method": ["In this host HSE06 traps a hole with no defect, about 0.11 eV from its band's edge. So a defect binds one only by as much as its level is deeper than that.", "Some of these results are doubtful; see the notes after them."], "band_gap_eV": {"HSE06": 5.72, "DD-r²SCAN": 6.58, "HISS": 6.58, "r²SCAN": 4.59}, "level_above_valence_band_eV": {"HSE06": 0.23, "DD-r²SCAN": 0.7, "HISS": 0.73}, "distance_between_the_minima_u½Å": {"HSE06": 2.94, "DD-r²SCAN": 3.08, "HISS": 3.17}, "longest_move_of_an_atom_Å": {"HSE06": 0.19, "DD-r²SCAN": 0.19, "HISS": 0.18}, "part_of_each_relaxation_energy_from_ions_beyond_the_cell_eV": 0.28, "states": [{"charge": 2, "net_spin_μB": 2, "structure_in_HSE06": "One Sc lies on a 7-fold site of Hf, with 6 O at 2.05 to 2.22 Å. One Sc lies on a 7-fold site of Hf, with 7 O at 2.05 to 2.28 Å. Those two atoms are 3.58 Å apart. Of the host's other atoms, these have drawn together: O–O from 2.79 to 1.44 Å.", "relaxation_is_a_rough_one_from_an_extended_curve_in": "HSE06, DD-r²SCAN and HISS", "relaxation_energy_eV": {"HSE06": 1.05, "DD-r²SCAN": 1.1, "HISS": 1.38}, "phonon_energy_meV": {"HSE06": 28, "DD-r²SCAN": 30, "HISS": 31}, "Huang_Rhys_factor": {"HSE06": 31.0, "DD-r²SCAN": 31.0, "HISS": 39.0}}, {"charge": 1, "net_spin_μB": 1, "structure_in_HSE06": "One Sc lies on a 7-fold site of Hf, with 6 O at 2.05 to 2.21 Å. One Sc lies on a 7-fold site of Hf, with 7 O at 2.06 to 2.25 Å. Those two atoms are 3.61 Å apart. Of the host's other atoms, these have drawn together: O–O from 2.79 to 1.45 Å.", "relaxation_energy_eV": {"HSE06": 1.32, "DD-r²SCAN": 1.44, "HISS": 1.54}, "phonon_energy_meV": {"HSE06": 33, "DD-r²SCAN": 33, "HISS": 34}, "Huang_Rhys_factor": {"HSE06": 35.0, "DD-r²SCAN": 38.0, "HISS": 41.0}}], "electron_capture": {"reaction": "Sc_Hf–Sc_Hf(+2) + e⁻ → Sc_Hf–Sc_Hf(+1)", "centre": "attractive", "energy_released_eV": {"HSE06": 5.49, "DD-r²SCAN": 5.88, "HISS": 5.84}, "barrier_rests_on_an_extended_curve_in": "HSE06, DD-r²SCAN and HISS", "barrier_on_the_curves_eV": {"HSE06": "over 2.5", "DD-r²SCAN": "over 2.5", "HISS": "over 2.5"}, "Marcus's_barrier_eV": {"HSE06": "over 2.5", "DD-r²SCAN": "over 2.5", "HISS": "over 2.5"}, "emitted_light_eV": {"HSE06": 4.16, "DD-r²SCAN": 4.44, "HISS": 4.3}, "its_width_at_0_K_eV": {"HSE06": 0.55, "DD-r²SCAN": 0.58, "HISS": 0.59}, "doubts_on_the_cross_section": "In HSE06 the capture releases over three times its relaxation energy, where one vibration gives far too little, and other routes usually take over. An attractive centre often captures much faster through its hydrogen-like states.", "direct_multiphonon_cross_section_at_300_K_cm²": {"HSE06": "under 1e-24", "DD-r²SCAN": "under 1e-24", "HISS": "under 1e-24"}, "in_HSE06": {"coupling_eV_per_u½Å": 0.0075, "coupling_taken_at": "Sc_Hf–Sc_Hf(+2)", "Sommerfeld_factor_at_300_K": 21.0}}, "hole_capture": {"reaction": "Sc_Hf–Sc_Hf(+1) + h⁺ → Sc_Hf–Sc_Hf(+2)", "centre": "repulsive", "energy_released_eV": {"HSE06": 0.23, "DD-r²SCAN": 0.7, "HISS": 0.73}, "barrier_rests_on_an_extended_curve_in": "HSE06, DD-r²SCAN and HISS", "barrier_on_the_curves_eV": {"DD-r²SCAN": 0.05, "HISS": 0.09}, "Marcus's_barrier_eV": {"HSE06": 0.19, "DD-r²SCAN": 0.06, "HISS": 0.09}, "absorbed_light_that_frees_the_carrier_eV": {"HSE06": 1.56, "DD-r²SCAN": 2.14, "HISS": 2.28}, "direct_multiphonon_cross_section_at_300_K_cm²": {"HSE06": 2.2e-19, "DD-r²SCAN": 3.8e-17, "HISS": 7.7e-18}, "its_range_among_the_hybrids_in_decades": 2.2, "in_HSE06": {"coupling_eV_per_u½Å": 0.062, "coupling_taken_at": "Sc_Hf–Sc_Hf(+2)", "Sommerfeld_factor_at_300_K": 0.0014, "coefficient_at_300_K_cm³_per_s": 1.5e-12, "cross_section_cm²": {"150 K": 1.2e-21, "450 K": 2.6e-18}, "its_activation_energy_near_300_K_eV": 0.18}}, "agreement_between_methods": {"the_level_lies": {"in the gap's lower half": "HSE06, DD-r²SCAN and HISS"}, "the_lower_barrier_on_the_curves_is": {"the hole's": "HSE06, DD-r²SCAN and HISS"}, "the_electron's_capture_is": {"inverted": "HSE06, DD-r²SCAN and HISS"}, "the_hole's_capture_is": {"not inverted": "HSE06, DD-r²SCAN and HISS"}, "range_of_λ_among_the_hybrids_as_percent_of_its_mean": 21}, "atoms_in_HSE06": {"orbital_that_takes_the_carrier": "By Löwdin's projections at x = 0.5 and one k-point, which can make like atoms differ, it has 52% on O10 (mostly p), 9% on O13 (mostly p), 8% on O4 (mostly p) and 6% on O14 (mostly p), and 6% on the half of the atoms that is furthest from the defect.", "bonds_and_near_distances_that_change_most_Å_from_+2_to_+1": ["Hf1–O4 3.111 → 2.944", "Hf3–O10 2.188 → 2.021", "O16–Hf3 2.122 → 2.248", "Hf2–O10 2.218 → 2.100", "O7–Sc2 2.112 → 2.211", "O10–Sc2 2.171 → 2.084"], "columns": "atom | place at x = 0, in Å from the defect's middle | move to x = 1, in Å | moments at x = 0 and 1, in μB | Bader charges likewise", "nearest_atoms": ["Sc1 | 0.24 1.14 -1.36 | 0.00 0.00 0.00 | 0.00 0.00 | 2.16 2.15", "Sc2 | -0.24 -1.14 1.36 | 0.15 -0.06 0.01 | 0.00 0.00 | 2.15 2.16", "O1 | -0.25 2.62 -2.69 | 0.00 0.01 0.00 | 0.00 0.00 | -1.39 -1.40", "O2 | 1.62 -0.28 -1.88 | -0.01 -0.01 0.01 | 0.07 0.07 | -1.33 -1.34", "O3 | -0.71 -2.55 -0.05 | 0.03 -0.01 0.00 | 0.00 0.00 | -1.39 -1.40", "O4 | 1.20 0.35 1.53 | -0.08 0.16 0.09 | 0.06 0.00 | -0.70 -0.72", "O5 | -1.08 0.01 -0.22 | 0.04 -0.01 0.00 | 0.00 0.00 | -1.41 -1.41", "O6 | -1.11 -2.58 2.60 | 0.02 0.00 0.00 | 0.01 0.00 | -1.40 -1.40", "O7 | -1.55 0.11 2.44 | 0.02 -0.02 0.00 | 0.00 0.00 | -1.41 -1.41", "O8 | -0.74 0.07 -2.90 | 0.00 0.01 0.00 | 0.00 0.00 | -1.40 -1.40", "O9 | 2.04 2.09 -0.77 | 0.00 -0.01 0.00 | 0.77 0.76 | -0.86 -0.86", "O10 | 1.63 -2.18 1.74 | 0.11 0.05 -0.04 | 0.73 0.00 | -0.88 -1.36", "O11 | -0.64 2.69 -0.04 | 0.01 -0.01 0.00 | 0.01 0.01 | -1.40 -1.40", "O12 | 1.03 -0.04 2.91 | 0.00 -0.01 0.04 | 0.01 0.00 | -0.75 -0.77", "Hf1 | -0.48 1.22 3.99 | 0.01 -0.01 -0.01 | 0.00 0.00 | 2.78 2.78", "Hf2 | 2.61 -1.46 3.59 | -0.04 -0.05 -0.07 | 0.00 0.00 | 2.76 2.76", "O13 | 1.26 -2.83 4.21 | -0.01 -0.01 0.09 | 0.09 0.00 | -1.32 -1.37", "O14 | 2.12 -2.88 -0.84 | 0.03 -0.06 -0.09 | 0.04 0.00 | -1.34 -1.36", "O15 | 1.21 -4.70 0.68 | -0.01 -0.02 -0.03 | 0.03 0.00 | -1.35 -1.36", "Hf3 | 2.97 -3.70 0.91 | -0.07 0.09 0.03 | 0.01 0.00 | 2.78 2.77", "O16 | 3.99 -5.14 -0.26 | 0.01 -0.01 0.00 | 0.00 0.00 | -1.40 -1.41"]}, "curves_in_HSE06": {"columns": "x | Q in u½Å | the cell's energy in eV above its own minimum, of Sc_Hf–Sc_Hf(+2) | of Sc_Hf–Sc_Hf(+1). Brackets mark a point that the curve leaves out, as one charge's electrons are changing their state there or before it, and a dash one that wasn't obtained.", "points": ["-1.69 | -4.98 | 2.604 | –", "-1.25 | -3.68 | 1.404 | –", "-0.83 | -2.44 | 0.607 | –", "-0.43 | -1.25 | 0.157 | (1.358)", "0.00 | 0.00 | 0.000 | 1.040", "0.25 | 0.74 | 0.049 | 0.598", "0.50 | 1.47 | 0.182 | 0.271", "0.75 | 2.21 | (0.343) | 0.069", "1.00 | 2.94 | (0.413) | 0.000", "1.36 | 3.99 | (0.559) | 0.148", "1.72 | 5.05 | (0.995) | 0.611", "2.07 | 6.10 | (1.764) | 1.412", "2.44 | 7.17 | (2.931) | 2.614"]}, "host_crystal": {"primitive_cell_Å": ["5.1136 0.0000 -0.0068", "0.0000 5.1816 0.0000", "-0.8647 0.0000 5.2237"], "supercell_matrix": [[-1, 2, -1], [1, 2, 1], [2, -1, -1]], "nearest_image_Å": 12.4, "means_over_directions_in_r²SCAN": {"optical_permittivity": 4.55, "static_permittivity": 17.6, "mean_longitudinal_optical_phonon_meV": 83}, "masses_of_one_band_and_valley_in_HSE06": {"electron": {"density_of_states": 1.6, "harmonic_mean": 1.3}, "hole": {"density_of_states": 3.1, "harmonic_mean": 2.7}}}, "notes_on_the_results": {"notes_with_values_in_HSE06_unless_they_name_another_method": ["The search for starts, in HSE06 or r²SCAN, met a state a little under its own lowest Sc_Hf–Sc_Hf(+2), at this charge or another, in which the host had rearranged further or another defect had formed. That state wasn't taken as a start.", "In r²SCAN a carrier spread over the cell on relaxing, so there are no values.", "With no defect, this host traps two holes in HSE06 as an O–O bond, and this level is little deeper than that, if at all. "]}, "run_times": ["HSE06 relaxation and search for lower electronic states in our DFT code, 3 runs (144 atoms): 39 to 49 s each on one H100.", "HSE06 in our DFT code: both charges' relaxations, the points of both curves, and the searches for lower electronic states (144 atoms): 347 s on one H100.", "HSE06 relaxation of the perfect supercell, and band edges in the primitive cell, in our DFT code (144 atoms): 19 s on one H200.", "HSE06 electron–phonon couplings with the band edges in our DFT code (144 atoms): 131 s on one H100.", "DD-r²SCAN in our DFT code: both charges' relaxations, the points of both curves, and the searches for lower electronic states (144 atoms): 450 s on one H100.", "DD-r²SCAN relaxation of the perfect supercell, and band edges in the primitive cell, in our DFT code (144 atoms): 17 s on one H200.", "HISS in our DFT code: both charges' relaxations, the points of both curves, and the searches for lower electronic states (144 atoms): 387 s on one H100.", "HISS relaxation of the perfect supercell, and band edges in the primitive cell, in our DFT code (144 atoms): 49 s on one H200.", "r²SCAN in our DFT code: both charges' relaxations, the points of both curves, and the searches for lower electronic states (144 atoms): 2,401 s on 32 vCPUs (Intel Xeon 6975P-C).", "r²SCAN relaxation of the perfect supercell, and band edges in the primitive cell, in our DFT code (144 atoms): 20 s on 32 vCPUs (AMD EPYC)."]}